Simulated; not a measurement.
{"formula": "Sr5Ca7", "space_group": "Pmm2", "property": "plasma frequency and Fermi velocity", "method": {"name": "r²SCAN", "program": "The DFT code and BoltzTraP2 26.3.1", "known_error": "In our tests on 28 metals, its plasma frequencies missed the measured ones by 13% in the median and were mostly too high, most of all in the magnets Fe and FeSn, at 1.7 and 2.6 times the measured."}, "notes": ["BoltzTraP2 interpolated the bands from 1170 irreducible k-points. The sums over the Fermi surface are at 300 K, without spin–orbit coupling. The plasma frequency is Drude's, unscreened. All electrons are taken to have one mean free path λ, which isn't calculated. Correlations that make electrons heavier are left out.", "These are the figures of the magnetic order that is given, and can change much with that order."], "values": {"plasma_frequency_eV": 0.82, "rms_fermi_velocity_1e5_m_per_s": 1.93, "resistivity_times_mean_free_path_1e-16_ohm_m2": 161, "lowest_plasma_frequency_eV": 0.75, "highest_plasma_frequency_eV": 0.9, "resistivity_times_mean_free_path_along_best_axis_1e-16_ohm_m2": 132, "resistivity_times_mean_free_path_along_worst_axis_1e-16_ohm_m2": 186, "spin_polarisation_of_current_percent": 16}, "structure": {"cell": {"a": 4.121, "b": 12.329, "c": 11.489}, "sites": [["Sr", "1a", 0, 0, 0], ["Sr", "2g", 0, 0.336, 0.4814], ["Sr", "2h", 0.5, 0.1682, 0.7383], ["Ca", "1a", 0, 0, 0.4737], ["Ca", "1d", 0.5, 0.5, 0.2265], ["Ca", "1d", 0.5, 0.5, 0.7505], ["Ca", "2g", 0, 0.3369, 0.9948], ["Ca", "2h", 0.5, 0.1695, 0.2368]], "relaxed_in": "r²SCAN", "starting_structure": "a calculated one from the Alexandria database"}, "ground_state": {"method": "r²SCAN", "program": "dft", "energy_above_hull_meV_per_atom": null, "magnetic_order": "ferrimagnetic"}, "notes_on_the_results": {"notes": ["The plasma frequency is 0.90 eV along a, 0.78 along c and 0.75 along b, with a root mean square of 0.82.", "The resistivity times λ is 132 × 10⁻¹⁶ Ω m² along a, 177 along c and 186 along b, with a harmonic mean of 161.", "The mean plasma frequency is 0.53 eV for the spin of the positive moments and 0.62 eV for the spin of the negative moments, which add in squares. In these sums the two spins have 0.15 and 0.18 states per eV and atom, with root-mean-square velocities of 1.83 and 2.01 × 10⁵ m/s. With one relaxation time, the current's spin polarisation is 16%, in favour of the spin of the negative moments.", "The remaining notes are on the crystal's structure and ground state.", "The spin density's absolute value adds up to 6.00 μB per formula unit, and the moments within atomic spheres, without their signs, to 0.06. Before it's relaxed, this state lies 30 meV per atom below the one without spin. DFT often gives a metal weak moments that the real one lacks, so this one's may not be real.", "The energy above the hull has no value, since the competing phases weren't searched for spins that no one atom holds, which could lower them too."]}, "run_times": {"this_property": ["r²SCAN single point with band energies, 2 runs (12 atoms, 162 k-points, spin-polarised): 10 min (bands at 36 k-points) and 18 min (bands at 78 k-points) on 4 vCPUs (Intel Xeon).", "r²SCAN single point with band energies, 8 runs (12 atoms, 162 k-points, spin-polarised): from 4.3 min to 8.4 min (both of those: bands at 320 k-points) on 16 vCPUs (Intel Xeon), summing to 43 min.", "BoltzTraP2, band interpolation and Boltzmann transport, 5 runs (12 atoms): from 4 s (25 bands, 180 irreducible k-points) to 19 s (25 bands, 1,170 irreducible k-points) on 4 vCPUs, summing to 42 s.", "Together these used 14 vCPU-hours."]}}